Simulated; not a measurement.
{"formula": "PdCl2", "space_group": "Pnnm", "property": "band gap", "method": {"name": "HSE06, without phonons or spin–orbit coupling, but for the values that name the coupling", "program": "dft", "known_error": "We have no test on such crystals, and in our tests on nine compounds of Pd, Pt or Ir without moments, none an oxide, fluoride or chloride, HSE06 missed the measured gap by 0.3 eV on average, either way."}, "notes": ["HSE06's band edges were sought on its k-mesh, at points where the ground state's bands lie at or near their edges, and where its own levels pointed to a narrower gap. So a place that symmetry doesn't fix is usually taken from those bands, and is only rough.", "Coordinates of k are in the reciprocal axes of the conventional cell.", "The remaining notes are on the crystal's structure and ground state.", "A real form can lie above another if it is made at high pressure or temperature. DFT can also misrank two forms, as r²SCAN puts rutile above anatase, and hcp Co above bcc."], "caution": "The crystal's structure or ground state is in some doubt; see the notes after the results.", "values": {"band_gap_eV": 2.33, "gap_type": "indirect", "valence_top_at": "Γ", "conduction_bottom_at": "near k = (0, 0, 0.27)", "least_direct_gap_eV": 2.84, "least_direct_gap_at": "near k = (0.03, 0.03, 0.23)", "band_gap_with_spin_orbit_eV": 2.32}, "structure": {"cell": {"a": 3.676, "b": 10.851, "c": 3.374}, "sites": [["Pd", "2a", 0, 0, 0], ["Cl", "4g", 0.3323, 0.3654, 0]], "relaxed_in": "r²SCAN+rVV10", "starting_structure": "a calculated one from the Materials Project"}, "ground_state": {"method": "r²SCAN+rVV10", "program": "dft", "energy_above_hull_meV_per_atom": 36, "band_gap_eV": 0.97, "magnetic_order": "none"}, "notes_on_the_results": {"notes": ["The gap with spin–orbit coupling is HSE06's, less the 0.01 eV that the coupling takes from the gap in r²SCAN on this structure.", "The remaining notes are on the crystal's structure and ground state.", "The crystal's relaxation began in space group P2/m with 6 atoms in the primitive cell, and ended within 0.03 Å of the higher symmetry of space group Pnnm.", "The crystal lies 36 meV per atom above another structure of this formula, one from the Materials Project in space group P2_1/c."]}, "run_times": {"this_property": ["HSE06 single point with band energies (6 atoms, 120 k-points, bands at 9 k-points): 19 s on 16 vCPUs (Intel Xeon).", "r²SCAN single point, 2 runs (6 atoms): 7 s (72 k-points) and 21 s (300 k-points) on 4 vCPUs (Intel Xeon).", "r²SCAN single point with band energies, 3 runs (6 atoms, 72 k-points): from 7 s (bands at 15 k-points) to 19 s (bands at 111 k-points) on 4 vCPUs (Intel Xeon), summing to 34 s.", "r²SCAN+SOC single point with band energies (6 atoms, 72 k-points, with a search for the band edges over many further k-points): 8 s on 16 vCPUs (AMD EPYC).", "Together these used 11 vCPU-minutes.", "Of these, the runs added for a study of the band edges with spin–orbit coupling (methods run: r²SCAN, r²SCAN+SOC) used 6.3 vCPU-minutes.", "A calculation may also rest on runs that weren't added for it."]}}